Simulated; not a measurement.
{"formula": "CoGa2Br6Cl2", "space_group": "C2/m", "property": "relaxed structure and formation energy", "method": {"name": "r²SCAN+U+rVV10 (U = 2.3 eV on Co)", "program": "dft", "known_error": "On oxides and halides with a U in our tests, it missed measured formation enthalpies by 0.03 eV per atom and volumes by 2% on average. Its competing phases and elements may have used any of our builds. Put on one zero, their energies agreed within 0.13 meV per atom in nine of ten, but about one magnetic run in fifty ended in another state."}, "notes": ["A learned potential took the relaxation's first steps, and DFT finished it. No distortion of lower symmetry was looked for, except any that an order of spins or orbitals brings, so the crystal may be unstable against one.", "The hull is built from a list of measured and predicted phases of these elements, in the same method. Most of those were relaxed by a learned potential and then loosely by DFT, which in a few left the potential's cell as it was.", "The energies of the metals with a U, and of O₂, F₂ and Cl₂, each have a shift that is fitted to measured formation enthalpies.", "A label such as Br1 counts that element's sites, in the structure's order.", "Our list of phases has no other structure of this formula, so none was compared.", "Its gap is called direct or indirect in the zone of the magnetic cell, which is twice as large as the crystal's primitive cell and folds its bands.", "In our tests on five chlorides and bromides, the gap in r²SCAN with a U was up to 1.5 eV too narrow.", "r²SCAN+U+rVV10 can choose the wrong magnetic order, or give one to a crystal that really has none."], "caution": "Some of these results are doubtful; see the notes after them.", "values": {"formation_energy_eV_per_atom": -0.945, "energy_above_hull_meV_per_atom": 7, "band_gap_eV": 2.74, "gap_is_direct": true, "least_direct_gap_eV": 2.74, "density_g_per_cm3": 3.89, "volume_Å3_per_atom": 29.08, "magnetic_order": "antiferromagnetic", "kind_of_order_is_decided_in_this_method": true, "net_moment_μB_per_formula_unit": 0.0, "dimensions_of_bonding": 1, "is_polar": false, "nearest_neighbours_Å": {"Ga–Cl": 2.22, "Ga–Br": 2.28, "Co–Cl": 2.5}, "neighbours": {"Co": "2 Cl at 2.50 Å and 4 Br at 2.60 Å [CoCl₂Br₄ octahedron, angles 86 to 94°]", "Ga": "1 Cl at 2.22 Å and 3 Br (1 at 2.28 and 2 at 2.36 Å) [GaClBr₃ tetrahedron, angles 99 to 115°]", "Br1": "1 Ga at 2.28 Å", "Br2": "1 Ga at 2.36 Å and 1 Co at 2.60 Å (Ga–Br–Co 86°)", "Cl": "1 Ga at 2.22 Å and 1 Co at 2.50 Å (Ga–Cl–Co 129°)"}, "shortest_distances_of_other_pairs_Å": {"Co–Ga": 3.39}, "lowest_mixture_of_other_formulas": [{"formula": "GaBr3", "space_group": "P2_1/c", "share_of_atoms": 0.727, "formation_energy_eV_per_atom": -0.912, "structure_is_from": "the Materials Project"}, {"formula": "CoCl2", "space_group": "R-3m", "share_of_atoms": 0.273, "formation_energy_eV_per_atom": -1.06, "structure_is_from": "the Materials Project"}], "energy_above_that_mixture_meV_per_atom": 7}, "structure": {"cell": {"a": 12.12, "b": 8.802, "c": 6.032, "beta": 96.12}, "sites": [["Co", "2a", 0, 0, 0], ["Ga", "4i", 0.1943, 0, 0.6343], ["Br", "4i", 0.3803, 0, 0.7411], ["Br", "8j", 0.0962, 0.2039, 0.7741], ["Cl", "4i", 0.1739, 0, 0.2637]], "relaxed_in": "r²SCAN+U+rVV10 (U = 2.3 eV on Co)", "before_relaxation": {"source": "a calculated one from the Open Quantum Materials Database", "space_group": "C2/m", "cell": {"a": 12.009, "b": 10.293, "c": 6.128, "beta": 97.24}, "sites": [["Co", "2a", 0, 0, 0], ["Ga", "4i", 0.1969, 0, 0.6396], ["Br", "4i", 0.3866, 0, 0.7605], ["Br", "8j", 0.0948, 0.1745, 0.7814], ["Cl", "4i", 0.1771, 0, 0.2698]]}}, "notes_on_the_results": {"notes": ["The lowest orders that were compared lie within 1 meV per magnetic atom of each other, so in this method the crystal would order only below about 10 K, if at all, unless other pairs of spins couple more strongly.", "Through its 4 Br and 2 Cl, Co shares edges with 2 Ga, and corners with 2 Ga. Through its 3 Br and 1 Cl, Ga shares an edge with 1 Co, and a corner with 1 Co.", "The strongest bonds, judged by their lengths, form chains, and the shortest contact between those is Br–Br at 3.68 Å.", "The formation energy is relative to Co's fitted energy, α-Ga, solid Br₂ and Cl₂'s fitted energy.", "Occupations of the d shells' natural orbitals, out of 1 for each spin, with U = 2.3 eV on Co: Co, majority 1.00 × 5 and minority 1.00, 0.99, 0.16, 0.12, 0.04.", "The electrons with a U may settle in several states, and this is the lowest that a search found in this cell."]}, "run_times": {"relaxation_and_ground_state": ["The learned potential PET-OMat, first guess at the structure, which DFT may not use (11 atoms): 10 s on 4 vCPUs (AMD EPYC).", "r²SCAN+U+rVV10 single point, 8 runs (11 atoms): from 11 s (30 k-points, light settings) to 36 s (30 k-points, spin-polarised) on 4 vCPUs (Intel Xeon), summing to 3.0 min.", "r²SCAN+U+rVV10 single point, 13 runs (spin-polarised, light settings): from 9 s (22 atoms, 16 k-points) to 32 s (22 atoms, 40 k-points) on 16 vCPUs (Intel Xeon), summing to 3.5 min.", "r²SCAN+U+rVV10 search for the lowest filling of the orbitals, 3 runs (spin-polarised, light settings): from 72 s (11 atoms, 9 k-points) to 5.2 min (11 atoms, 8 k-points) on 4 vCPUs (Intel Xeon), summing to 7.8 min.", "r²SCAN+U+rVV10 relaxation, 7 runs (spin-polarised): from 9 s (11 atoms, 30 k-points, 2 steps) to 56 s (11 atoms, 30 k-points, 14 steps) on 16 vCPUs, summing to 3.3 min.", "r²SCAN+U+rVV10 single point with band energies, 2 runs (22 atoms, 72 k-points, spin-polarised): 33 s (bands at 28 k-points) and 47 s (bands at 47 k-points) on 16 vCPUs (Intel Xeon).", "Together these used 2.9 vCPU-hours."]}}